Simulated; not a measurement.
{"formula": "BaAl4Se7", "space_group": "Pc", "property": "relaxed structure and ground state", "method": {"name": "BLYP", "program": "dft", "in_general": "The crystal is relaxed with density functional theory in a plane-wave PAW code, using BLYP, a GGA functional, with spin. DFT starts from a learned potential's guess (PET-MAD or PET-OMat) where that lies near the starting structure, and from the starting structure too where the guess goes far. A few collinear magnetic orders are tried wherever a moment survives, and the relaxation keeps the starting symmetry unless such an order lowers it. All this is at 0 K, for perfectly ordered crystals, without zero-point energy, spin–orbit coupling, a Hubbard U or long-range dispersion forces."}, "structure": {"cell": {"a": 7.865, "b": 6.81, "c": 15.391, "beta": 120.63}, "sites": [["Ba", "2a", 0, 0.1131, 0], ["Al", "2a", 0.0685, 0.3753, 0.3182], ["Al", "2a", 0.3297, 0.1103, 0.8263], ["Al", "2a", 0.5421, 0.3647, 0.2989], ["Al", "2a", 0.5593, 0.46, 0.0389], ["Se", "2a", 0.0154, 0.0281, 0.2865], ["Se", "2a", 0.2275, 0.4478, 0.4946], ["Se", "2a", 0.2345, 0.4451, 0.7418], ["Se", "2a", 0.4471, 0.0431, 0.2253], ["Se", "2a", 0.571, 0.1179, 0.0038], ["Se", "2a", 0.7313, 0.475, 0.7277], ["Se", "2a", 0.7569, 0.3776, 0.4788]], "relaxed_in": "BLYP", "starting_structure": "a measured one from the Crystallography Open Database", "before_relaxation": {"space_group": "Pc", "cell": {"a": 7.556, "b": 6.452, "c": 14.574, "beta": 121.23}, "sites": [["Ba", "2a", 0, 0.1407, 0], ["Al", "2a", 0.0733, 0.3463, 0.3164], ["Al", "2a", 0.3305, 0.1349, 0.8208], ["Al", "2a", 0.5577, 0.3379, 0.304], ["Al", "2a", 0.5623, 0.4901, 0.0431], ["Se", "2a", 0.0007, 0.0005, 0.2641], ["Se", "2a", 0.236, 0.3924, 0.5004], ["Se", "2a", 0.2373, 0.4784, 0.7371], ["Se", "2a", 0.472, 0.0114, 0.2268], ["Se", "2a", 0.5533, 0.1367, 0.0043], ["Se", "2a", 0.7458, 0.474, 0.7389], ["Se", "2a", 0.775, 0.353, 0.4914]]}}, "values": {"volume_Å3_per_atom": 29.55, "density_g_per_cm3": 3.74, "formation_energy_eV_per_atom": -1.253, "band_gap_eV": 2.15, "least_direct_gap_eV": 2.15, "magnetic_order": "none"}, "measured": ["Measured at 93 K: a = 7.556 Å, b = 6.452 Å, c = 14.574 Å and β = 121.23° (Mei et al., Dalton Transactions, 2011; COD 7015593). The relaxed volume is 16.8% larger. In the measured cell, the relaxed fractional coordinates put the farthest atom 0.36 Å from its measured place."], "notes_on_the_results": {"notes": ["Relaxed BaAl₄Se₇: space group Pc, 24 atoms in the primitive cell, 29.55 Å³ per atom, 3.74 g/cm³", "Neighbours: Ba has 7 Se at 3.40 to 4.24 Å [5 more Se at 4.37 to 4.46 Å]. Al1, Al2, Al3 and Al4 have 4 Se at 2.39 to 2.54 Å [AlSe₄ tetrahedron, angles 98 to 125°]. Se1, Se4 and Se5 have 2 Al at 2.40 to 2.41 Å (100 to 106° apart) and 1 Ba at 3.40 to 3.49 Å. Se2 has 2 Al at 2.39 and 2.42 Å (104° apart) and 2 Ba at 3.51 and 4.24 Å. Se3 and Se6 have 3 Al at 2.48 to 2.54 Å. Se7 has 2 Al at 2.40 and 2.44 Å (104° apart) and 2 Ba at 3.78 and 3.89 Å. The shortest Al–Al distance is 3.69 Å.", "Formation energy: −1.253 eV per atom, from bcc Ba (space group Im-3m), fcc Al (space group Fm-3m) and trigonal Se (space group P3_121).", "Magnetism: no moments survive from a start with parallel spins.", "Band gap (BLYP): 2.15 eV, direct, at Γ."]}, "run_times": {"this_calculation": ["The learned potential PET-MAD, first guess at the structure, which DFT may not use (24 atoms): 9 s on 4 vCPUs (AMD EPYC).", "BLYP single point (24 atoms, 18 k-points, spin-polarised): 29 s on 4 vCPUs (AMD EPYC).", "BLYP single point (24 atoms, 60 k-points): 17 s on 16 vCPUs (AMD EPYC).", "BLYP relaxation (24 atoms, 18 k-points, 9 steps): 62 s on 16 vCPUs (Intel Xeon).", "BLYP single point with band energies (24 atoms, 18 k-points, bands at 42 k-points): 17 s on 16 vCPUs (AMD EPYC).", "BLYP single point with band energies (24 atoms, 18 k-points, bands at 13 k-points): 32 s on 4 vCPUs (AMD EPYC).", "Together these used 30 vCPU-minutes."]}}